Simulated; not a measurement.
{"formula": "Y3Mg2Pd2CuAl", "space_group": "Amm2", "property": "Bader charges", "method": {"name": "r²SCAN, with Bader's analysis of the density", "program": "our DFT code", "known_error": "In our tests on over 100 crystals, our DFT code's and VASP's mean charges of an element differed by 0.01 e in the median, and by about 0.3 e at most, in perchlorates, where our DFT code's match a calculation with all the electrons."}, "notes": ["A Bader charge is not an oxidation state: in a salt it's usually smaller, and in an alloy it also counts how the atoms share the space.", "Our own script averages the atoms' charges, and gives any maximum of the density on a bond between two like atoms of a non-metal or metalloid to those atoms.", "Electrons between the atoms, as in an electride, count as an atom's unless the density has a maximum there."], "structure": {"cell": {"a": 3.946, "b": 12.905, "c": 7.378}, "sites": [["Y", "2a", 0, 0, 0], ["Y", "4d", 0, 0.2019, 0.3605], ["Mg", "4e", 0.5, 0.1191, 0.6896], ["Pd", "4e", 0.5, 0.1625, 0.0749], ["Cu", "2a", 0, 0, 0.5496], ["Al", "2b", 0.5, 0, 0.3341]], "relaxed_in": "r²SCAN", "starting_structure": "a calculated one from the Open Quantum Materials Database"}, "values": {"mean_charges_e": {"Y": 1.59, "Mg": 1.29, "Pd": -2.45, "Cu": -2.67, "Al": 0.21}, "mean_basin_volumes_Å3": {"Y": 16.8, "Mg": 8.6, "Pd": 34.4, "Cu": 33.3, "Al": 17.9}}, "ground_state": {"method": "r²SCAN", "program": "our DFT code", "energy_above_hull_meV_per_atom": 5, "magnetic_order": "none"}, "run_times": {"this_property": ["Our DFT code, r²SCAN single point with Bader charges (9 atoms, 480 k-points): 46 s on 4 vCPUs (AMD EPYC)."]}}